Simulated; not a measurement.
{"formula": "Bi3AsS3", "space_group": "P2_1/m", "property": "Seebeck coefficient against doping and temperature", "of": {"carriers": "holes"}, "method": {"name": "Boltzmann equation at a constant relaxation time, on r²SCAN's bands with spin–orbit coupling and without rVV10", "program": "The DFT code and BoltzTraP2 26.3.1", "known_error": "In our tests on six undoped semimetals at 300 K, it had the wrong sign in four, and missed the measured coefficients by 9 to 177 μV/K. In later tests with the DFT code on ScAs and WSi₂, whose bands overlap by over 1 eV, it had the right signs, and missed their small coefficients by up to 7 μV/K. In our tests on 18 doped crystals with gaps under 1 eV in r²SCAN, it missed 76 measured coefficients by 24 μV/K in the median, and nine in ten by under 100. Our checks add no k-points between the lines that a note describes, so a value can occasionally be off by several times what they show, above all where many bands cross near an edge, as in a supercell."}, "notes": ["Each mass is that of one parabolic band with as many holes and the same conductivity or Seebeck coefficient. Those are of the holes alone, and count the undoped crystal's own among them.", "The values without an axis are for grains of all orientations side by side. In so low a symmetry the axes are the conductivity's principal ones, which are found anew at each doping and temperature.", "While one sign of carrier conducts, the coefficient depends on how the relaxation time changes with energy, and not on its length. The second set of values has scattering in proportion to the density of states, which in doped crystals missed measurements by more, nearly always falling short, and sometimes had the wrong sign.", "The highest power factor is sought among the dopings of 10¹⁷ to 10²¹ per cm³ that give the coefficient the carriers' own sign, and leave the Fermi level within 0.5 eV of the gap.", "Doping only moves the Fermi level in the static crystal's bands, which is crude at 10²¹ per cm³. Phonon drag and polarons are left out, and whether the crystal can be so doped or so heated isn't calculated.", "The remaining notes are on the crystal's structure and ground state.", "Without spin–orbit coupling, the gap in r²SCAN+rVV10 of a compound of Pb, Bi or Po can be far wider than the real one, as it is in PbTe and Bi₂Te₃.", "With spin–orbit coupling a gap in r²SCAN+rVV10 is usually too narrow, so it needn't be nearer the real one than the gap without."], "caution": "Some of these results are doubtful; see the notes after them.", "structure": {"cell": {"a": 8.153, "b": 4.124, "c": 11.46, "beta": 100.09}, "sites": [["Bi", "2e", 0.093, 0.25, 0.3542], ["Bi", "2e", 0.6017, 0.25, 0.352], ["Bi", "2e", 0.7271, 0.25, 0.9003], ["As", "2e", 0.663, 0.25, 0.6447], ["S", "2e", 0.0447, 0.25, 0.1235], ["S", "2e", 0.1647, 0.25, 0.628], ["S", "2e", 0.5217, 0.25, 0.1249]], "relaxed_in": "r²SCAN+rVV10", "starting_structure": "a calculated one from the Alexandria database"}, "values": {"net_doping_per_cm3": [1e+18, 1e+19, 1e+20, 1e+21], "seebeck_coefficient_microvolt_per_K": {"300 K": [89, 200, 93, 34], "600 K": [45, 99, 162, 69], "900 K": [10, 30, 147, 101]}, "seebeck_coefficient_with_scattering_by_density_of_states_microvolt_per_K": {"300 K": [-69, 66, 14, -20], "600 K": [-48, -38, 27, -16], "900 K": [-41, -39, -15, -7]}, "seebeck_coefficient_by_axis_microvolt_per_K": {"best conducting": {"300 K": [78, 199, 89, 28], "600 K": [28, 82, 152, 61], "900 K": [-8, 11, 129, 93]}, "second": {"300 K": [114, 200, 93, 40], "600 K": [75, 126, 168, 76], "900 K": [33, 55, 165, 107]}, "third": {"300 K": [27, 206, 146, 36], "600 K": [32, 99, 212, 78], "900 K": [37, 60, 188, 117]}}, "conductivity_over_relaxation_time_1e18_per_ohm_m_s": {"300 K": [1.1, 2.4, 15, 59], "600 K": [3.8, 4.1, 12, 54], "900 K": [7.9, 7.9, 11, 49]}, "conductivity_over_relaxation_time_by_axis_1e18_per_ohm_m_s": {"best conducting": {"300 K": [1.8, 4.0, 25, 84], "600 K": [6.7, 7.0, 19, 79], "900 K": [14, 14, 18, 71]}, "second": {"300 K": [1.2, 2.8, 17, 76], "600 K": [4.1, 4.5, 14, 70], "900 K": [8.6, 8.7, 13, 63]}, "third": {"300 K": [0.13, 0.25, 2.0, 17], "600 K": [0.65, 0.67, 2.0, 15], "900 K": [1.5, 1.5, 2.2, 13]}}, "undoped_seebeck_coefficient_microvolt_per_K": {"300 K": 42, "600 K": 38, "900 K": 7}, "undoped_seebeck_coefficient_with_scattering_by_density_of_states_microvolt_per_K": {"300 K": -85, "600 K": -48, "900 K": -41}, "undoped_seebeck_coefficient_by_axis_microvolt_per_K": {"best conducting": {"300 K": 30, "600 K": 21, "900 K": -10}, "second": {"300 K": 69, "600 K": 68, "900 K": 31}, "third": {"300 K": -24, "600 K": 24, "900 K": 35}}, "undoped_conductivity_over_relaxation_time_1e18_per_ohm_m_s": {"300 K": 1.0, "600 K": 3.8, "900 K": 7.9}, "undoped_conductivity_over_relaxation_time_by_axis_1e18_per_ohm_m_s": {"best conducting": {"300 K": 1.8, "600 K": 6.7, "900 K": 14}, "second": {"300 K": 1.1, "600 K": 4.1, "900 K": 8.6}, "third": {"300 K": 0.14, "600 K": 0.65, "900 K": 1.5}}, "undoped_carriers_of_each_sign_per_cm3": {"300 K": 2.1e+18, "600 K": 1.3e+19, "900 K": 3.9e+19}, "fermi_level_below_the_valence_band_top_eV": {"300 K": [-0.03, 0.01, 0.1, 0.29], "600 K": [-0.06, -0.04, 0.06, 0.27], "900 K": [-0.08, -0.07, 0.01, 0.24]}, "conductivity_mass_in_electron_masses": {"300 K": [0.12, 0.13, 0.19, 0.48], "600 K": [0.21, 0.21, 0.25, 0.52], "900 K": [0.32, 0.32, 0.35, 0.58]}, "seebeck_mass_in_electron_masses": {"300 K": [0.57, 0.58, 0.72, 1.1], "600 K": [0.75, 0.76, 0.84, 1.2], "900 K": [0.94, 0.95, 0.98, 1.2]}, "highest_power_factor_over_relaxation_time_1e10_W_per_m_K2_s": {"300 K": 14, "600 K": 34, "900 K": 53}, "doping_at_that_power_factor_per_cm3": {"300 K": 4e+19, "600 K": 2e+20, "900 K": 6e+20}, "seebeck_coefficient_at_that_power_factor_microvolt_per_K": {"300 K": 129, "600 K": 128, "900 K": 126}, "gap_of_these_bands_eV": 0.04}, "ground_state": {"method": "r²SCAN+rVV10", "program": "dft", "energy_above_hull_meV_per_atom": 66, "magnetic_order": "none"}, "notes_on_the_results": {"notes": ["The undoped crystal's own electrons and holes change the coefficient by 10 μV/K or more up to 10¹⁹ per cm³ at 300 K, up to 10²⁰ at 600 K and up to 10²⁰ at 900 K, and the second set's often at heavier doping and lower temperature too. Those values hang on the gap, and on giving electrons and holes the same relaxation time. r²SCAN usually makes a gap too narrow. HSE06 gives these bands a gap of 0.05 eV.", "The bands have a gap of 0.04 eV, against a gap of 0.56 eV without spin–orbit coupling. A narrow gap or an overlap can change much with the method, and these results with it.", "Within 0.3 eV of their top, the valence bands have maxima at a point near k = (0, 0.43, 0) (2 valleys), at a point near k = (0.1, 0, −0.42) (2 valleys, 0.01 eV lower) and at the zone-boundary point k = (0, 0, 0.5) (one valley, 0.24 eV lower). Here k is in the reciprocal axes of the conventional cell. Valleys with a barrier of under 15 meV between them count as one. Where two bands cross, the interpolation can make the crossing look like a valley.", "The sums count the calculated bands' states within 1.2 eV of the band edges, with BoltzTraP2's limit on the Fermi function's argument (fd._FD_XMAX) set to 60. For the second set, our script finds the mean squared velocity at each energy in bins of 0.005 meV, on up to eight randomly shifted k-meshes.", "BoltzTraP2 interpolated the bands from 2,140 k-points that symmetry leaves distinct, and misses further points near the edges by about 1 meV. The crystal's lattice planes lie up to 11.3 Å apart, so each k-point near a band edge was put on a line of 16 across the zone, at right angles to those planes. As a check, the sums were repeated with lines of half as many, and with a Fourier series that is smoother from one line to the next, and on a coarser mesh of the interpolated bands, each time with other random shifts. That changes the given tables of Seebeck coefficients and conductivities by 2% or less, with a coefficient's size taken as at least 86 μV/K and at most 500.", "The undoped values hang on the gap, and the coefficient above all on the assumption that electrons and holes have the same relaxation time. At 300, 600 and 900 K the two sets disagree even in its sign, so the bands alone don't settle it.", "The remaining notes are on the crystal's structure and ground state.", "The crystal's relaxation moved far from the starting structure."]}, "run_times": {"this_property": ["r²SCAN single point, 2 runs (14 atoms): 9 s (24 k-points) and 19 s (100 k-points) on 4 vCPUs (AMD EPYC).", "r²SCAN single point with band energies, 4 runs (14 atoms, 60 k-points): from 10 s (bands at 50 k-points) to 17 s (bands at 122 k-points) on 16 vCPUs (AMD EPYC), summing to 52 s.", "r²SCAN+SOC single point with band energies, 6 runs (14 atoms, 48 k-points): from 29 s (bands at 33 k-points) to 2.0 min (bands at 170 k-points) on 16 vCPUs (AMD EPYC), summing to 7.0 min.", "r²SCAN+SOC single point with band energies, 6 runs (14 atoms, 48 k-points): from 87 s to 8.4 min (both of those: bands at 243 k-points) on 16 vCPUs (Intel Xeon), summing to 23 min.", "BoltzTraP2, band interpolation and Boltzmann transport, 4 runs (14 atoms, 11 bands): from 43 s to 83 s (both of those: 2,140 irreducible k-points) on 4 vCPUs (AMD EPYC), summing to 4.0 min.", "BoltzTraP2, band interpolation and search for valleys (14 atoms, 11 bands, 691 irreducible k-points): 19 s on 4 vCPUs (AMD EPYC).", "Together these used 8.7 vCPU-hours."]}}